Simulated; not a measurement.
{"formula": "KSr2AcS4", "space_group": "P2/m", "property": "orbital make-up of the electronic states", "method": {"name": "r²SCAN+rVV10, with Löwdin's projections of the states", "program": "our DFT code", "known_error": "In our tests on 61 crystals, our DFT code and VASP agreed within 0.05 eV on a centre and 1 point on a share nine times in ten, but another choice of orbitals often changes a share by 10 to 60% of itself, and typically moves a centre by 0.1 eV, or by 0.3 for an early metal's d and 0.7 for a metal's p."}, "notes": ["Our DFT code projects the states on free atoms' orbitals, made orthogonal by Löwdin's method, and our own script averages over energy, so counts and shares are approximate.", "A shell's centre is the mean energy of the middle 80% of its filled states, over all its element's atoms, and its marks are the means around their 10% and 90% points. Its count includes its share of the bonds, so a formally empty shell has one too.", "Energies are from the valence-band top, and states are counted down to −12 eV, or −17 for K 3p, Ac 6d and S 3p. A shell may have gaps between its marks, so its centre is a mean and needn't be a level. Weight in a distant band can pull a mark far out, and the centre too.", "The shares of the highest filled and the lowest empty state are means over any states that are degenerate with them. Those within 0.3 eV can differ, since a flatter band nearby can outweigh that state.", "The rest of the states lies in shells that aren't named, such as most elements' outer s, or in no orbital, as between the atoms. Most metals' empty p shells aren't projected on, so their neighbours' counts and shares take in part of that weight.", "The empty d shell of Sr is projected on for the shares, and not for the counts.", "The d shells of Sr and Ac are wide enough to take in part of the neighbours' states, so their weight in the filled states can be too high.", "The f shell of Ac is empty in the free atom, so its count is mixed in from other states, and its weight in the filled states depends much on the projection.", "The values leave out spin–orbit coupling.", "The remaining notes are on the crystal's structure and ground state.", "The gap in r²SCAN+rVV10 is typically 20 to 30% too narrow, by our tests."], "structure": {"cell": {"a": 7.443, "b": 4.331, "c": 7.44, "beta": 108.69}, "sites": [["K", "1a", 0, 0, 0], ["Sr", "1e", 0.5, 0.5, 0], ["Sr", "1g", 0.5, 0, 0.5], ["Ac", "1f", 0, 0.5, 0.5], ["S", "2m", 0.2512, 0, 0.7417], ["S", "2n", 0.2611, 0.5, 0.2677]], "relaxed_in": "r²SCAN+rVV10", "starting_structure": "a calculated one from the Alexandria database"}, "values": {"filled_shells": {"K 3p": {"electrons_per_atom": 6.0, "centre_eV": -12.24, "lower_mark_eV": -12.4, "upper_mark_eV": -11.7}, "Ac 6d": {"electrons_per_atom": 1.8, "centre_eV": null, "lower_mark_eV": null, "upper_mark_eV": -1.0}, "Ac 5f": {"electrons_per_atom": 0.5, "centre_eV": -2.18, "lower_mark_eV": -10.6, "upper_mark_eV": -0.5}, "S 3p": {"electrons_per_atom": 5.2, "centre_eV": -1.27, "lower_mark_eV": -2.3, "upper_mark_eV": -0.5}}, "shares_within_0.3_eV_of_the_valence_band_top_percent": {"S 3p": 91, "Sr 4d": 2, "Ac 6d": 2, "Ac 5f": 2, "the rest": 2}, "shares_within_0.3_eV_of_the_conduction_band_bottom_percent": {"Ac 6d": 56, "Sr 4d": 37, "S 3p": 3, "Ac 5f": 1, "the rest": 4}, "shares_of_the_highest_filled_state_percent": {"S 3p": 95, "Ac 5f": 3, "the rest": 2}, "shares_of_the_lowest_empty_state_percent": {"Ac 6d": 55, "Sr 4d": 40, "S 3p": 2, "the rest": 4}}, "ground_state": {"method": "r²SCAN+rVV10", "program": "our DFT code", "energy_above_hull_meV_per_atom": 41, "magnetic_order": "none"}, "notes_on_the_results": {"notes": ["Part of Ac 6d lies far down, among the s bands, which pull its lower mark down to −11.4 eV, and can pull its centre too, which comes out at −3.36 eV, so neither is given as a value.", "The highest energy at which K 3p holds most of the states is −12.07 eV, and the next band begins 0.40 eV above that."]}, "run_times": {"this_property": ["Our DFT code, r²SCAN+rVV10 single point with density of states, 2 runs (8 atoms, 96 k-points, 832-point k-mesh for the density of states): 17 to 49 s each on 16 vCPUs.", "Of these, the runs added for the analysis of the shells (methods run: r²SCAN+rVV10) used 4.5 vCPU-minutes.", "Of these, the runs added for the analysis of the band edges (methods run: r²SCAN+rVV10) used 13 vCPU-minutes.", "A calculation may also rest on runs that weren't added for it."]}}